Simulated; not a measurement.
{"formula": "Hf5Sn2", "space_group": "Cmcm", "property": "plasma frequency and Fermi velocity", "method": {"name": "r²SCAN", "program": "The DFT code and BoltzTraP2 26.3.1", "known_error": "In our tests on 28 metals, its plasma frequencies missed the measured ones by 13% in the median and were mostly too high, most of all in the magnets Fe and FeSn, at 1.7 and 2.6 times the measured."}, "notes": ["BoltzTraP2 interpolated the bands from 845 irreducible k-points. The sums over the Fermi surface are at 300 K, without spin–orbit coupling. The plasma frequency is Drude's, unscreened. All electrons are taken to have one mean free path λ, which isn't calculated. Correlations that make electrons heavier are left out."], "values": {"plasma_frequency_eV": 2.91, "rms_fermi_velocity_1e5_m_per_s": 3.62, "resistivity_times_mean_free_path_1e-16_ohm_m2": 21.9, "lowest_plasma_frequency_eV": 1.48, "highest_plasma_frequency_eV": 3.5, "resistivity_times_mean_free_path_along_best_axis_1e-16_ohm_m2": 15.2, "resistivity_times_mean_free_path_along_worst_axis_1e-16_ohm_m2": 83.5}, "structure": {"cell": {"a": 4.19, "b": 35.942, "c": 4.166}, "sites": [["Hf", "4c", 0, 0.0309, 0.25], ["Hf", "4c", 0, 0.2498, 0.25], ["Hf", "4c", 0, 0.4673, 0.25], ["Hf", "4c", 0, 0.6088, 0.25], ["Hf", "4c", 0, 0.8239, 0.25], ["Sn", "4c", 0, 0.6894, 0.25], ["Sn", "4c", 0, 0.9054, 0.25]], "relaxed_in": "r²SCAN", "starting_structure": "a calculated one from the Alexandria database"}, "ground_state": {"method": "r²SCAN", "program": "dft", "energy_above_hull_meV_per_atom": 39, "magnetic_order": "none"}, "notes_on_the_results": {"notes": ["The plasma frequency is 3.50 eV along c, 3.32 along a and 1.48 along b, with a root mean square of 2.91. On their own k-mesh, these sums have 0.56 states per eV and atom at the Fermi level.", "The resistivity times λ is 15.2 × 10⁻¹⁶ Ω m² along c, 17.0 along a and 83.5 along b, with a harmonic mean of 21.9."]}, "run_times": {"this_property": ["r²SCAN single point with band energies, 7 runs (14 atoms, 160 k-points): from 15 s (bands at 60 k-points) to 1.8 min (bands at 320 k-points) on 16 vCPUs (Intel Xeon), summing to 7.5 min.", "BoltzTraP2, band interpolation and Boltzmann transport, 4 runs (14 atoms, 11 bands): from 3 s (60 irreducible k-points) to 5 s (845 irreducible k-points) on 4 vCPUs (AMD EPYC), summing to 16 s.", "Together these used 2.0 vCPU-hours."]}}